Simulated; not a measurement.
{"material": "amorphous Hf₀.₆Nb₀.₄O₂.₂ on SiGe₃", "family": "amorphous insulators on silicon, germanium and other cubic channels", "design": {"channel": "SiGe3", "host": "Hf", "guest": "Nb", "share": 0.4, "nitrogen": 0}, "what": "one periodic stack of amorphous Hf₀.₆Nb₀.₄O₂.₂ and SiGe₃(001), with two interfaces", "formula": "Hf21Nb14Ge64O93Si24", "method": "A stack is periodic, with two abrupt interfaces on SiGe₃(001), and has no native oxide, interlayer, hydrogen or fixed charge. The insulator has just enough extra anions to take the electrons of the faces' cut bonds. The channel is an unstrained, ordered cell of eight atoms, and not a random alloy. The insulator was melted and quenched between the faces by the learned potential PET-MAD, with every mass set to 25 u, under restraints that keep the channel whole, its back bonds free of anions, the anions apart and the film unpolarised. Then r²SCAN relaxed it for up to about eight steps at one k-point, with the channel's inner planes held, and lined up the two sides by the potentials at their atoms. The insulator's edges are medians over 6 cells of the glass alone, which PET-MAD quenched and r²SCAN relaxed. They are from PBE0 with 1/ε∞ of exact exchange, in one snapshot of PET-MAD's zero-point and 300 K vibrations. The channel's edges are HSE06's at r²SCAN's lattice, with the valence edge raised as spin–orbit coupling raises r²SCAN's. The code is our DFT code, but for the channel's lattice and spin–orbit shift and the glass's ε∞, which are VASP's.", "check_against_measurements": {"summary": "This method failed its check, against internal photoemission from one group on 12 channels and photoemission from seven groups on silicon. Between channels, a change in the insulator's conduction edge over the channel's valence edge was 0.68 eV off (root mean square), where 0.5 was allowed and predicting no change gives 0.70. A change of insulator was 0.69 eV off for electrons, against 0.64, and 0.87 for holes, against 0.92. Without silica, both were about twice as far off as predicting no change. Against internal photoemission, the conduction edges of insulators other than silica lay 0.5 eV too low on silicon, on average, and 0.5 eV too high on germanium. Barriers for holes were 0.7 eV too high on average, and Al₂O₃'s and HfO₂'s on silicon 0.9 to 2.3 eV too high. Nine of the alloy channels weren't compared, SiGe among them. The channel's gap, which the barrier for electrons subtracts, is unchecked, as are the density, the permittivity and the bonds.", "properties": {}}, "caveats": ["The potential feels no long-range field, and it sets where the ions near the interface end up, and so the interface's dipole. Melting eight pairs again in r²SCAN moved their mean barriers by up to 0.7 eV, and the standard errors leave that out.", "A stack has a gap if r²SCAN gives it over 0.3 eV at its one k-point. The others are averaged in, and the mean is unsound if they are the majority.", "By our own rule, a cell is partly crystallised if its cations' strongest Bragg peak is over half a perfect crystal's. Glassy ones have 0.15 to 0.4 of it, and some lie between.", "The hybrid's gaps of these glasses can miss those of real films by about 2 eV either way. Silica's is 9.9 eV against a measured 8.9 (Afanas'ev and Stesmans, 2000)."], "this_stack": {"electron_barrier_ev": 0.959, "hole_barrier_ev": 3.735, "r2scan_gap_at_one_k_point_ev": 1.123}, "mean_of_all_stacks": {"electron_barrier_ev": 1.458, "hole_barrier_ev": 3.238, "percent_with_a_gap": 100.0}, "partly_crystallised": false, "strongest_bragg_peak_of_the_cations": 0.226, "mean_atom_of_the_channel_faces": {"bonds_to_insulator_anions": 2.125, "bonds_to_insulator_cations": 0.0, "bonds_along_the_face": 0.0, "share_with_under_four_bonds": 0.0}, "largest_force_left_ev_angstrom": 0.248, "quench_ps": 13.8, "structure_from_learned_potential": {"lattice_angstrom": [[11.229, 0.0, 0.0], [0.0, 11.229, 0.0], [0.0, 0.0, 33.096]], "sites_fractional": [["Ge", 0.9856, 0.9842, 0.4201], ["Ge", 0.2518, 0.2733, 0.4266], ["Ge", 0.0224, 0.5175, 0.4158], ["Ge", 0.2303, 0.7323, 0.4135], ["Ge", 0.5241, 0.0224, 0.4255], ["Ge", 0.7309, 0.2427, 0.4242], ["Ge", 0.4652, 0.494, 0.4243], ["Ge", 0.7772, 0.773, 0.4227], ["Ge", 0.3681, 0.1245, 0.386], ["Ge", 0.3712, 0.6204, 0.3747], ["Ge", 0.8689, 0.127, 0.3813], ["Ge", 0.8701, 0.6252, 0.3794], ["Si", 0.1292, 0.3747, 0.3768], ["Si", 0.1225, 0.8796, 0.3773], ["Si", 0.6189, 0.3861, 0.3848], ["Si", 0.6292, 0.88, 0.3826], ["Si", 0.251, 0.0022, 0.3402], ["Si", 0.248, 0.4961, 0.336], ["Si", 0.7482, 1.0, 0.3396], ["Si", 0.7444, 0.4978, 0.3406], ["Ge", 0.9989, 0.2491, 0.3395], ["Ge", 0.9994, 0.7503, 0.338], ["Ge", 0.4985, 0.2526, 0.3424], ["Ge", 0.5049, 0.7542, 0.3402], ["Ge", 0.1264, 0.1236, 0.2969], ["Ge", 0.3736, 0.3764, 0.2969], ["Ge", 0.1264, 0.6236, 0.2969], ["Ge", 0.3736, 0.8764, 0.2969], ["Ge", 0.6264, 0.1236, 0.2969], ["Ge", 0.8736, 0.3764, 0.2969], ["Ge", 0.6264, 0.6236, 0.2969], ["Ge", 0.8736, 0.8764, 0.2969], ["Ge", 0.0014, 0.9986, 0.2535], ["Ge", 0.2486, 0.2514, 0.2535], ["Ge", 0.0014, 0.4986, 0.2535], ["Ge", 0.2486, 0.7514, 0.2535], ["Ge", 0.5014, 0.9986, 0.2535], ["Ge", 0.7486, 0.2514, 0.2535], ["Ge", 0.5014, 0.4986, 0.2535], ["Ge", 0.7486, 0.7514, 0.2535], ["Ge", 0.3736, 0.1236, 0.2111], ["Ge", 0.3736, 0.6236, 0.2111], ["Ge", 0.8736, 0.1236, 0.2111], ["Ge", 0.8736, 0.6236, 0.2111], ["Si", 0.1264, 0.3764, 0.2111], ["Si", 0.1264, 0.8764, 0.2111], ["Si", 0.6264, 0.3764, 0.2111], ["Si", 0.6264, 0.8764, 0.2111], ["Si", 0.2486, 0.9986, 0.1696], ["Si", 0.2486, 0.4986, 0.1696], ["Si", 0.7486, 0.9986, 0.1696], ["Si", 0.7486, 0.4986, 0.1696], ["Ge", 0.0014, 0.2514, 0.1696], ["Ge", 0.0014, 0.7514, 0.1696], ["Ge", 0.5014, 0.2514, 0.1696], ["Ge", 0.5014, 0.7514, 0.1696], ["Ge", 0.1264, 0.1236, 0.1272], ["Ge", 0.3736, 0.3764, 0.1272], ["Ge", 0.1264, 0.6236, 0.1272], ["Ge", 0.3736, 0.8764, 0.1272], ["Ge", 0.6264, 0.1236, 0.1272], ["Ge", 0.8736, 0.3764, 0.1272], ["Ge", 0.6264, 0.6236, 0.1272], ["Ge", 0.8736, 0.8764, 0.1272], ["Ge", 0.0038, 0.9963, 0.0828], ["Ge", 0.2538, 0.2516, 0.081], ["Ge", 0.0069, 0.4947, 0.0818], ["Ge", 0.25, 0.7525, 0.0832], ["Ge", 0.498, 0.0016, 0.0856], ["Ge", 0.7486, 0.2536, 0.0849], ["Ge", 0.5049, 0.4926, 0.0801], ["Ge", 0.7506, 0.7464, 0.0825], ["Ge", 0.3641, 0.105, 0.04], ["Ge", 0.3663, 0.6178, 0.0405], ["Ge", 0.8694, 0.125, 0.0443], ["Ge", 0.8693, 0.6094, 0.0395], ["Si", 0.1338, 0.3766, 0.0358], ["Si", 0.1435, 0.8882, 0.0388], ["Si", 0.6376, 0.3663, 0.0361], ["Si", 0.6218, 0.879, 0.0454], ["Si", 0.2158, 0.0238, 0.9818], ["Si", 0.2287, 0.5306, 0.9924], ["Si", 0.724, 0.0155, 0.0049], ["Si", 0.7947, 0.4488, 0.9934], ["Ge", 0.0051, 0.2359, 0.9994], ["Ge", 0.0187, 0.7378, 0.0064], ["Ge", 0.521, 0.2092, 0.9993], ["Ge", 0.4961, 0.7523, 0.0039], ["O", 0.5285, 0.7427, 0.5267], ["Nb", 0.2189, 0.6583, 0.6372], ["O", 0.2397, 0.7294, 0.6862], ["O", 0.1234, 0.4168, 0.8402], ["O", 0.3462, 0.5401, 0.6378], ["O", 0.1223, 0.9658, 0.9483], ["O", 0.0917, 0.931, 0.7786], ["Hf", 0.7294, 0.5046, 0.6066], ["O", 0.0067, 0.6434, 0.7805], ["O", 0.1532, 0.1459, 0.9965], ["Hf", 0.1472, 0.5899, 0.817], ["O", 0.4306, 0.7971, 0.9555], ["Nb", 0.6436, 0.8106, 0.6489], ["O", 0.0556, 0.7049, 0.6251], ["O", 0.6902, 0.9087, 0.5323], ["O", 0.6982, 0.5691, 0.5537], ["O", 0.7529, 0.5019, 0.9497], ["O", 0.6637, 0.9625, 0.7875], ["Hf", 0.0662, 0.1225, 0.6435], ["Hf", 0.0747, 0.1216, 0.514], ["Nb", 0.0482, 0.6865, 0.9116], ["O", 0.7832, 0.2928, 0.4721], ["O", 0.4778, 0.0603, 0.5679], ["Hf", 0.0067, 0.3816, 0.5935], ["O", 0.1482, 0.4901, 0.6142], ["Hf", 0.5584, 0.8844, 0.8242], ["O", 0.3037, 0.7718, 0.4578], ["O", 0.8735, 0.8417, 0.827], ["O", 0.6432, 0.9612, 0.8745], ["O", 0.0545, 0.5225, 0.9134], ["O", 0.2901, 0.52, 0.9463], ["O", 0.0219, 0.5213, 0.5453], ["Hf", 0.7489, 0.993, 0.7361], ["O", 0.9018, 0.5298, 0.6106], ["O", 0.4896, 0.3241, 0.7023], ["O", 0.8816, 0.857, 0.7426], ["Hf", 0.499, 0.9289, 0.5293], ["O", 0.3475, 0.8904, 0.7215], ["Nb", 0.9693, 0.8047, 0.7851], ["O", 0.2596, 0.5405, 0.5126], ["O", 0.6804, 0.3369, 0.62], ["O", 0.2222, 0.0603, 0.536], ["O", 0.8219, 0.6894, 0.9007], ["O", 0.4837, 0.8618, 0.6441], ["O", 0.3353, 0.0376, 0.9515], ["O", 0.6645, 0.6455, 0.6384], ["O", 0.9191, 0.057, 0.6174], ["O", 0.8188, 0.9472, 0.9757], ["O", 0.4683, 0.782, 0.7848], ["Nb", 0.4996, 0.1607, 0.6905], ["Hf", 0.3225, 0.9109, 0.6624], ["O", 0.1793, 0.2671, 0.4748], ["O", 0.5925, 0.1385, 0.6439], ["O", 0.8847, 0.8774, 0.4407], ["Nb", 0.955, 0.9866, 0.9436], ["O", 0.4799, 0.5829, 0.4672], ["Hf", 0.5462, 0.2087, 0.5871], ["O", 0.7359, 0.8912, 0.613], ["O", 0.2309, 0.7155, 0.7836], ["O", 0.1153, 0.7476, 0.5488], ["O", 0.0602, 0.053, 0.4596], ["O", 0.5321, 0.5984, 0.9063], ["O", 0.0834, 0.099, 0.7032], ["O", 0.3595, 0.0854, 0.6733], ["O", 0.9008, 0.9504, 0.8928], ["Hf", 0.3661, 0.6813, 0.9062], ["O", 0.2811, 0.5774, 0.8642], ["O", 0.866, 0.7676, 0.5564], ["Nb", 0.7696, 0.8359, 0.8765], ["O", 0.7358, 0.7009, 0.4673], ["O", 0.4433, 0.0709, 0.8833], ["O", 0.1996, 0.275, 0.9247], ["O", 0.1246, 0.6285, 0.4322], ["Hf", 0.7829, 0.1798, 0.6379], ["O", 0.4833, 0.971, 0.473], ["Nb", 0.0534, 0.0819, 0.759], ["O", 0.0556, 0.7036, 0.8553], ["Nb", 0.3539, 0.7422, 0.7485], ["O", 0.3741, 0.2902, 0.7754], ["O", 0.8963, 0.0932, 0.7651], ["O", 0.7934, 0.107, 0.6905], ["O", 0.4353, 0.8252, 0.8767], ["O", 0.6653, 0.7574, 0.8399], ["O", 0.1406, 0.1933, 0.7913], ["Hf", 0.3669, 0.6778, 0.5024], ["O", 0.656, 0.8163, 0.9265], ["O", 0.5801, 0.0795, 0.7275], ["O", 0.404, 0.3047, 0.609], ["O", 0.1187, 0.6253, 0.9854], ["O", 0.1805, 0.9899, 0.6257], ["O", 0.3212, 0.3041, 0.8609], ["Nb", 0.9938, 0.6675, 0.5732], ["O", 0.6147, 0.6556, 0.986], ["Hf", 0.1914, 0.911, 0.5659], ["Nb", 0.2455, 0.3151, 0.8105], ["O", 0.605, 0.2748, 0.5345], ["O", 0.6857, 0.86, 0.6993], ["O", 0.3367, 0.8451, 0.5353], ["O", 0.0206, 0.9686, 0.55], ["O", 0.9562, 0.1474, 0.9523], ["O", 0.8783, 0.1148, 0.5225], ["O", 0.2809, 0.7892, 0.6109], ["O", 0.1996, 0.7418, 0.918], ["Hf", 0.1265, 0.4284, 0.5038], ["O", 0.4686, 0.2633, 0.9518], ["O", 0.0706, 0.2935, 0.5421], ["O", 0.8951, 0.353, 0.9834], ["O", 0.4102, 0.5924, 0.7292], ["O", 0.7279, 0.1294, 0.5785], ["O", 0.6296, 0.1317, 0.4407], ["Hf", 0.3548, 0.189, 0.9159], ["O", 0.0023, 0.4509, 0.463], ["O", 0.255, 0.3677, 0.6901], ["O", 0.3634, 0.3804, 0.4392], ["O", 0.6162, 0.0807, 0.9777], ["O", 0.9366, 0.276, 0.6379], ["O", 0.1535, 0.2637, 0.6187], ["Hf", 0.7047, 0.723, 0.5245], ["Nb", 0.7692, 0.2483, 0.5276], ["Hf", 0.504, 0.9386, 0.9181], ["O", 0.975, 0.7862, 0.9548], ["Hf", 0.8397, 0.9734, 0.5657], ["O", 0.2371, 0.4639, 0.7775], ["Nb", 0.6691, 0.6412, 0.9327], ["Hf", 0.3673, 0.4207, 0.7329], ["O", 0.8446, 0.3549, 0.5602], ["Nb", 0.278, 0.3813, 0.6346], ["Hf", 0.2005, 0.4283, 0.8984]]}, "structure_after_r2scan": {"lattice_angstrom": [[11.229, 0.0, 0.0], [0.0, 11.229, 0.0], [0.0, 0.0, 33.096]], "sites_fractional": [["Ge", 0.9838, 0.984, 0.4205], ["Ge", 0.2533, 0.2767, 0.4268], ["Ge", 0.0222, 0.5192, 0.4175], ["Ge", 0.2293, 0.7314, 0.417], ["Ge", 0.5244, 0.0234, 0.4269], ["Ge", 0.7285, 0.2412, 0.4248], ["Ge", 0.465, 0.492, 0.4251], ["Ge", 0.7773, 0.7751, 0.4243], ["Ge", 0.3669, 0.1235, 0.3876], ["Ge", 0.3699, 0.6223, 0.3767], ["Ge", 0.8691, 0.1281, 0.3822], ["Ge", 0.8699, 0.6264, 0.3812], ["Si", 0.1285, 0.3779, 0.3779], ["Si", 0.1233, 0.8783, 0.3795], ["Si", 0.6193, 0.3856, 0.3858], ["Si", 0.6291, 0.8812, 0.3841], ["Si", 0.2503, 0.0011, 0.3406], ["Si", 0.2487, 0.4977, 0.3364], ["Si", 0.7484, 0.0003, 0.3397], ["Si", 0.7453, 0.4984, 0.3408], ["Ge", 0.9999, 0.2502, 0.3395], ["Ge", 0.0003, 0.7502, 0.3387], ["Ge", 0.4979, 0.2521, 0.3428], ["Ge", 0.505, 0.7544, 0.3404], ["Ge", 0.1264, 0.1236, 0.2969], ["Ge", 0.3736, 0.3764, 0.2969], ["Ge", 0.1264, 0.6236, 0.2969], ["Ge", 0.3736, 0.8764, 0.2969], ["Ge", 0.6264, 0.1236, 0.2969], ["Ge", 0.8736, 0.3764, 0.2969], ["Ge", 0.6264, 0.6236, 0.2969], ["Ge", 0.8736, 0.8764, 0.2969], ["Ge", 0.0014, 0.9986, 0.2535], ["Ge", 0.2486, 0.2514, 0.2535], ["Ge", 0.0014, 0.4986, 0.2535], ["Ge", 0.2486, 0.7514, 0.2535], ["Ge", 0.5014, 0.9986, 0.2535], ["Ge", 0.7486, 0.2514, 0.2535], ["Ge", 0.5014, 0.4986, 0.2535], ["Ge", 0.7486, 0.7514, 0.2535], ["Ge", 0.3736, 0.1236, 0.2111], ["Ge", 0.3736, 0.6236, 0.2111], ["Ge", 0.8736, 0.1236, 0.2111], ["Ge", 0.8736, 0.6236, 0.2111], ["Si", 0.1264, 0.3764, 0.2111], ["Si", 0.1264, 0.8764, 0.2111], ["Si", 0.6264, 0.3764, 0.2111], ["Si", 0.6264, 0.8764, 0.2111], ["Si", 0.2486, 0.9986, 0.1696], ["Si", 0.2486, 0.4986, 0.1696], ["Si", 0.7486, 0.9986, 0.1696], ["Si", 0.7486, 0.4986, 0.1696], ["Ge", 0.0014, 0.2514, 0.1696], ["Ge", 0.0014, 0.7514, 0.1696], ["Ge", 0.5014, 0.2514, 0.1696], ["Ge", 0.5014, 0.7514, 0.1696], ["Ge", 0.1264, 0.1236, 0.1272], ["Ge", 0.3736, 0.3764, 0.1272], ["Ge", 0.1264, 0.6236, 0.1272], ["Ge", 0.3736, 0.8764, 0.1272], ["Ge", 0.6264, 0.1236, 0.1272], ["Ge", 0.8736, 0.3764, 0.1272], ["Ge", 0.6264, 0.6236, 0.1272], ["Ge", 0.8736, 0.8764, 0.1272], ["Ge", 0.0039, 0.9952, 0.0833], ["Ge", 0.2542, 0.2513, 0.0808], ["Ge", 0.0065, 0.4958, 0.0823], ["Ge", 0.2477, 0.7536, 0.0835], ["Ge", 0.4963, 0.0034, 0.0854], ["Ge", 0.7463, 0.2552, 0.0851], ["Ge", 0.5035, 0.4928, 0.0808], ["Ge", 0.7502, 0.7457, 0.0838], ["Ge", 0.3652, 0.1071, 0.0377], ["Ge", 0.3643, 0.6176, 0.0414], ["Ge", 0.8686, 0.1248, 0.0461], ["Ge", 0.8664, 0.6105, 0.0401], ["Si", 0.1321, 0.3764, 0.0363], ["Si", 0.1412, 0.8882, 0.0378], ["Si", 0.6334, 0.3682, 0.0359], ["Si", 0.622, 0.8784, 0.0469], ["Si", 0.2178, 0.0282, 0.9829], ["Si", 0.2252, 0.5309, 0.9943], ["Si", 0.7258, 0.0137, 0.0075], ["Si", 0.7915, 0.4512, 0.9963], ["Ge", 0.0017, 0.2349, 0.0013], ["Ge", 0.0141, 0.7378, 0.0083], ["Ge", 0.522, 0.2103, 0.9979], ["Ge", 0.4978, 0.7505, 0.007], ["O", 0.5331, 0.7427, 0.5274], ["Nb", 0.2129, 0.6508, 0.6448], ["O", 0.2268, 0.6387, 0.6983], ["O", 0.125, 0.4276, 0.84], ["O", 0.3503, 0.5416, 0.6339], ["O", 0.1195, 0.9689, 0.95], ["O", 0.0829, 0.9458, 0.7795], ["Hf", 0.7304, 0.523, 0.6137], ["O", 0.0078, 0.6655, 0.7815], ["O", 0.1521, 0.1511, 0.9959], ["Hf", 0.1422, 0.6038, 0.8181], ["O", 0.4268, 0.7974, 0.9598], ["Nb", 0.6506, 0.8321, 0.6542], ["O", 0.052, 0.7074, 0.6306], ["O", 0.6897, 0.9105, 0.5384], ["O", 0.6985, 0.5796, 0.5601], ["O", 0.7529, 0.5037, 0.952], ["O", 0.656, 0.0221, 0.7946], ["Hf", 0.0705, 0.1352, 0.6433], ["Hf", 0.0783, 0.1257, 0.5137], ["Nb", 0.0546, 0.6807, 0.9166], ["O", 0.7821, 0.2931, 0.4731], ["O", 0.4724, 0.0547, 0.5715], ["Hf", 0.0093, 0.3876, 0.5936], ["O", 0.1455, 0.4941, 0.6181], ["Hf", 0.5434, 0.952, 0.8311], ["O", 0.3014, 0.7694, 0.4623], ["O", 0.87, 0.8455, 0.8297], ["O", 0.6422, 0.981, 0.8849], ["O", 0.0565, 0.5143, 0.917], ["O", 0.2878, 0.5174, 0.9485], ["O", 0.027, 0.5275, 0.5479], ["Hf", 0.7368, 0.0264, 0.7402], ["O", 0.9031, 0.5346, 0.6132], ["O", 0.4864, 0.3685, 0.7023], ["O", 0.8619, 0.8798, 0.7453], ["Hf", 0.4993, 0.9254, 0.531], ["O", 0.3123, 0.8701, 0.7114], ["Nb", 0.9568, 0.8233, 0.7852], ["O", 0.2629, 0.5378, 0.5164], ["O", 0.698, 0.3545, 0.6277], ["O", 0.2259, 0.0579, 0.5335], ["O", 0.7992, 0.691, 0.8985], ["O", 0.4963, 0.885, 0.6416], ["O", 0.335, 0.0388, 0.9482], ["O", 0.6739, 0.6662, 0.6469], ["O", 0.9246, 0.0678, 0.6189], ["O", 0.822, 0.9446, 0.9789], ["O", 0.4475, 0.8672, 0.7862], ["Nb", 0.499, 0.2042, 0.6905], ["Hf", 0.3376, 0.943, 0.6587], ["O", 0.1782, 0.2683, 0.4754], ["O", 0.5964, 0.1556, 0.647], ["O", 0.8845, 0.8788, 0.4429], ["Nb", 0.9524, 0.988, 0.9446], ["O", 0.4805, 0.579, 0.4689], ["Hf", 0.5466, 0.2007, 0.5878], ["O", 0.7514, 0.9085, 0.6205], ["O", 0.2403, 0.7325, 0.7917], ["O", 0.1205, 0.7525, 0.5552], ["O", 0.055, 0.0514, 0.4615], ["O", 0.5269, 0.5937, 0.9089], ["O", 0.0802, 0.107, 0.703], ["O", 0.3638, 0.1115, 0.6801], ["O", 0.8902, 0.9537, 0.8949], ["Hf", 0.3666, 0.6822, 0.908], ["O", 0.2805, 0.5812, 0.8664], ["O", 0.8703, 0.7745, 0.5609], ["Nb", 0.7537, 0.8448, 0.8778], ["O", 0.7405, 0.7063, 0.4706], ["O", 0.4395, 0.0604, 0.8748], ["O", 0.2106, 0.273, 0.9225], ["O", 0.1281, 0.6237, 0.4368], ["Hf", 0.7878, 0.1939, 0.6396], ["O", 0.4859, 0.9697, 0.4752], ["Nb", 0.05, 0.0968, 0.7586], ["O", 0.0513, 0.6999, 0.8609], ["Nb", 0.3568, 0.7691, 0.7551], ["O", 0.3733, 0.3287, 0.7715], ["O", 0.8953, 0.1161, 0.7675], ["O", 0.7943, 0.1253, 0.6933], ["O", 0.4311, 0.8276, 0.8813], ["O", 0.6448, 0.8038, 0.8384], ["O", 0.1437, 0.2084, 0.7884], ["Hf", 0.3713, 0.6723, 0.5044], ["O", 0.6447, 0.8163, 0.9295], ["O", 0.5786, 0.1303, 0.7298], ["O", 0.4163, 0.2982, 0.6165], ["O", 0.1145, 0.6248, 0.9864], ["O", 0.1943, 0.0116, 0.624], ["O", 0.3233, 0.3077, 0.8567], ["Nb", 0.9967, 0.6716, 0.5777], ["O", 0.6145, 0.6548, 0.9883], ["Hf", 0.1958, 0.9174, 0.5676], ["Nb", 0.2452, 0.3331, 0.8073], ["O", 0.6053, 0.2774, 0.5376], ["O", 0.6648, 0.8919, 0.7056], ["O", 0.3415, 0.84, 0.5417], ["O", 0.025, 0.9754, 0.5534], ["O", 0.9506, 0.148, 0.954], ["O", 0.8774, 0.1174, 0.5252], ["O", 0.274, 0.7978, 0.6261], ["O", 0.2022, 0.7436, 0.9227], ["Hf", 0.1268, 0.4315, 0.5041], ["O", 0.4754, 0.2496, 0.9474], ["O", 0.0729, 0.2974, 0.5428], ["O", 0.8912, 0.3542, 0.9875], ["O", 0.4321, 0.6246, 0.7432], ["O", 0.7276, 0.1354, 0.582], ["O", 0.627, 0.1338, 0.4438], ["Hf", 0.3591, 0.1857, 0.9102], ["O", 0.9984, 0.453, 0.465], ["O", 0.2527, 0.3761, 0.6895], ["O", 0.3651, 0.3793, 0.4424], ["O", 0.6189, 0.0805, 0.9806], ["O", 0.947, 0.2837, 0.6402], ["O", 0.1608, 0.2706, 0.6169], ["Hf", 0.7091, 0.7278, 0.5273], ["Nb", 0.7696, 0.2526, 0.5283], ["Hf", 0.4969, 0.9357, 0.923], ["O", 0.9694, 0.7801, 0.9554], ["Hf", 0.845, 0.9799, 0.5686], ["O", 0.2258, 0.486, 0.7761], ["Nb", 0.665, 0.6389, 0.9342], ["Hf", 0.3558, 0.4638, 0.7306], ["O", 0.8479, 0.3559, 0.5609], ["Nb", 0.2838, 0.3852, 0.635], ["Hf", 0.2022, 0.4303, 0.8983]]}, "definitions": "The barrier for holes is the channel's valence edge less the insulator's, and that for electrons is the insulator's conduction edge less the channel's. By our own rule, the glass's valence edge passes over one filled level for every 20 anions, which in oxides usually puts it 0.2 to 0.7 eV under the highest, and with nitrogen can put it further. Its conduction edge passes over up to as many empty levels that are spread over fewer than ten atoms.", "run_times": ["r²SCAN and HSE06 on the channel's crystal in our DFT code (8 atoms): 227 s on 16 vCPUs (AMD EPYC).", "melt, quench and vibrations of the glass with PET-MAD, 6 runs (96 atoms): 1,964 to 2,461 s each on 4 vCPUs (AMD EPYC).", "r²SCAN relaxation of the glass in our DFT code, 6 runs (96 atoms): 124 to 821 s each on 16 vCPUs (AMD EPYC).", "levels of the glass in our DFT code, once with HSE06 and twice with dielectric-dependent PBE0, 6 runs (96 atoms): 454 to 756 s each on 16 vCPUs (AMD EPYC, Intel Xeon).", "melt and quench of the insulator on the channel with PET-MAD, 10 runs (216 atoms): 1,114 to 1,412 s each on 16 vCPUs (AMD EPYC).", "r²SCAN relaxation of the stack in our DFT code, 10 runs (216 atoms): 258 to 770 s each on 16 vCPUs (AMD EPYC, Intel Xeon)."]}